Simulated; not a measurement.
{"formula": "MnPtGa", "space_group": "P6_3/mmc", "property": "relaxed structure and ground state", "method": {"name": "r²SCAN", "program": "dft", "spin_orbit_shift_from": {"band gap": "r²SCAN+SOC", "formation energy": "r²SCAN+SOC"}, "in_general": "The crystal is relaxed with density functional theory in a plane-wave PAW code, using r²SCAN, a meta-GGA functional, with spin. DFT starts from a learned potential's guess (PET-MAD or PET-OMat) where that lies near the starting structure, and from the starting structure too where the guess goes far. A few collinear magnetic orders are tried wherever a moment survives, and the relaxation keeps the starting symmetry unless such an order lowers it. All this is at 0 K, for perfectly ordered crystals, without zero-point energy, spin–orbit coupling, a Hubbard U or long-range dispersion forces.", "caveats": ["In our tests r²SCAN made most magnetic metals' net moments too large, a few by over half. A weak moment can be several times too large, and even a large one may not be real."]}, "notes": ["In our tests r²SCAN made most magnetic metals' net moments too large, a few by over half. A weak moment can be several times too large, and even a large one may not be real."], "values": {"volume_Å3_per_atom": 15.06, "density_g_per_cm3": 11.75, "formation_energy_eV_per_atom": -0.656, "cohesive_energy_eV_per_atom": 4.57, "band_gap_eV": 0.0, "formation_energy_with_spin_orbit_eV_per_atom": -0.638, "band_gap_with_spin_orbit_eV": 0.0, "magnetic_order": "ferromagnetic", "net_spin_moment_μB_per_formula_unit": 4.07, "largest_atomic_spin_moment_μB": 4.03}, "structure": {"cell": {"a": 4.326, "c": 5.577}, "sites": [["Mn", "2a", 0, 0, 0], ["Pt", "2c", "1/3", "2/3", 0.25], ["Ga", "2d", "1/3", "2/3", 0.75]], "relaxed_in": "r²SCAN", "starting_structure": "a measured one from the Crystallography Open Database", "before_relaxation": {"space_group": "P6_3/mmc", "cell": {"a": 4.328, "c": 5.576}, "sites": [["Mn", "2a", 0, 0, 0], ["Pt", "2c", "1/3", "2/3", 0.25], ["Ga", "2d", "1/3", "2/3", 0.75]]}}, "measured": ["Measured at an unlisted temperature: a = 4.328 Å and c = 5.576 Å (Journal of the Less-Common Metals 99, 125, 1984; COD 1523336). The relaxed volume is 0.1% smaller."], "notes_on_the_results": {"notes": ["Relaxed MnPtGa: space group P6_3/mmc, 6 atoms in the primitive cell, 15.06 Å³ per atom, 11.75 g/cm³", "Neighbours: Mn has 2 Mn at 2.79 Å, 6 Pt at 2.86 Å and 6 Ga at 2.86 Å. Pt has 5 Ga (3 at 2.50 and 2 at 2.79 Å) and 6 Mn at 2.86 Å. Ga has 5 Pt (3 at 2.50 and 2 at 2.79 Å) and 6 Mn at 2.86 Å. The shortest Pt–Pt distance is 3.74 Å and Ga–Ga 3.74 Å.", "Formation energy: −0.656 eV per atom, from antiferromagnetic δ-Mn (space group Im-3m, lower in r²SCAN than its usual form), fcc Pt (space group Fm-3m) and α-Ga (space group Cmce).", "Magnetism: ferromagnetic, with a net moment of 4.07 μB per formula unit (μ₀M = 1.048 T). The moments within atomic spheres, whose radii are about 0.4 of each atom's shortest bond and so grow with it, are Mn 4.03, Pt 0.13, Ga −0.06 μB.", "This is the lowest state found from seven collinear starts. On the structure relaxed from parallel spins, rougher runs with fewer k-points give the states these energies in meV per Mn, by the share of Mn–Mn pairs that are opposed: parallel, 0; none at 2.79 Å and 1/3 at 4.32 Å, +16.6; half at 2.79 Å and none at 4.32 Å, +38; all at 2.79 Å and none at 4.32 Å, +44. With each relaxed and with the full k-points, the best other state lies 8.4 meV per Mn higher. The best other state turns over less often than the simplest orders do, as with two layers up and two down, or unevenly, as with one spin in four. The lowest of those simplest orders lies at +40 meV per Mn with the full k-points. The list leaves out further states, from +59 up.", "Band gap (r²SCAN): none, so it is a metal. The density of states at the Fermi level, averaged over about 0.1 eV, is 0.30 per eV per atom. Its spin polarisation is 2%, in favour of the majority spin.", "In r²SCAN it is a metal with spin–orbit coupling and without it. The coupling raises the density of states at the Fermi level by 0.01 per eV per atom, to 0.31.", "Spin moments in μB with the coupling (and without it, on the same k-mesh), started from the ground state's own along c: Mn 4.01 (4.02), net 4.01 (4.01) per formula unit. Orbital moments aren't counted.", "In r²SCAN the coupling raises the formation energy by 0.018 eV per atom, to −0.638."]}, "run_times": {"this_calculation": ["r²SCAN single point, 9 runs (spin-polarised): from 5 s (6 atoms, 448 k-points, light settings) to 15 s (6 atoms, 1,296 k-points) on 4 vCPUs (AMD EPYC), summing to 94 s.", "r²SCAN single point, 4 runs (spin-polarised): from 10 s (12 atoms, 480 k-points) to 1.9 min (24 atoms, 324 k-points) on 16 vCPUs, summing to 2.5 min.", "r²SCAN relaxation, 5 runs (spin-polarised): from 7 s (6 atoms, 1,296 k-points, 5 steps) to 44 s (24 atoms, 112 k-points, 5 steps) on 16 vCPUs, summing to 1.8 min.", "r²SCAN single point with band energies (6 atoms, 1,296 k-points, bands at 201 k-points, spin-polarised): 15 s on 16 vCPUs (AMD EPYC).", "r²SCAN single point with density of states (6 atoms, 294 k-points, 2,352-point k-mesh for the density of states, spin-polarised): 17 s on 4 vCPUs (AMD EPYC).", "r²SCAN+SOC single point with density of states (6 atoms, 294 k-points, 2,352-point k-mesh for the density of states): 40 s on 16 vCPUs (AMD EPYC).", "Together these used 90 vCPU-minutes."]}}